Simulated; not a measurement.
{"formula": "Ag5Cl2F3", "space_group": "C2/m", "property": "lattice thermal conductivity", "of": {"temperature_K": 300}, "method": {"name": "harmonic phonons by finite displacements in r²SCAN", "program": "Our DFT code for the forces and phonopy 4.13 for the interpolation, with our own scripts for the force constants and sums", "known_error": "In our tests of r²SCAN, 11 of 136 crystals with a measured structure had an imaginary mode, and in 7 crystals whose lowest mode was at 20i to 73i cm⁻¹, VASP's lay within 9 cm⁻¹ of it."}, "notes": ["Wavevectors q are in the reciprocal axes of the conventional cell.", "The remaining notes are on the crystal's structure and ground state.", "r²SCAN puts Cu's and Ag's filled d levels too high, so such a compound's gap is typically 1 to 2 eV too narrow, and can close."], "structure": {"cell": {"a": 12.6, "b": 3.88, "c": 8.461, "beta": 123.68}, "sites": [["Ag", "2a", 0, 0, 0], ["Ag", "4i", 0.0952, 0, 0.442], ["Ag", "4i", 0.2923, 0, 0.1931], ["Cl", "4i", 0.338, 0, 0.7378], ["F", "2d", 0, 0.5, 0.5], ["F", "4i", 0.1144, 0, 0.8479]], "relaxed_in": "r²SCAN", "starting_structure": "a calculated one from the Alexandria database"}, "values": {"conductivity_W_per_m_K": null}, "ground_state": {"method": "r²SCAN", "program": "our DFT code", "energy_above_hull_meV_per_atom": 4, "magnetic_order": "none"}, "notes_on_the_results": {"notes": ["No conductivity was calculated, since the Boltzmann equation needs every phonon to be real.", "There are imaginary modes at 2 of the 6 wavevectors that were calculated. The lowest calculated mode is 12i cm⁻¹ at the zone-boundary point q = (1, 0, 0). It has 83% of its kinetic energy on Ag and 11% on F, and moves the atoms mostly along c. F moves furthest. So the crystal would probably distort at 0 K, unless zero-point motion prevents it. Heat can make such a structure stable, which harmonic phonons can't show. The interpolation between the waves goes down to 23i cm⁻¹, which may be its own error."]}, "run_times": {"this_property": ["Our DFT code, r²SCAN single point, 90 runs: from 12 s (10 atoms, 384 k-points) to 87 s (20 atoms, 192 k-points) on 16 vCPUs (Intel Xeon), summing to 73 min.", "Our DFT code, r²SCAN DFPT permittivity and Born charges with their ground state (10 atoms, 135 k-points, further k-points of its own for the field's response): 2.0 min on 16 vCPUs (Intel Xeon).", "phonopy, phonon spectrum and thermal properties from given force constants (10 atoms): 4 s on 4 vCPUs (AMD EPYC).", "phonopy, phonon density of states from given force constants (10 atoms): 3 s on 4 vCPUs (AMD EPYC).", "Together these used 20 vCPU-hours."]}}